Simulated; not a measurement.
{"formula": "La2Pt4Ga3Bi", "space_group": "P-4m2", "property": "plasma frequency and Fermi velocity", "method": {"name": "r²SCAN", "program": "The DFT code and BoltzTraP2 26.3.1", "known_error": "In our tests on 28 metals, its plasma frequencies missed the measured ones by 13% in the median and were mostly too high, most of all in the magnets Fe and FeSn, at 1.7 and 2.6 times the measured."}, "notes": ["BoltzTraP2 interpolated the bands from 1560 irreducible k-points. The sums over the Fermi surface are at 300 K, without spin–orbit coupling. The plasma frequency is Drude's, unscreened. All electrons are taken to have one mean free path λ, which isn't calculated. Correlations that make electrons heavier are left out."], "values": {"plasma_frequency_eV": 4.35, "rms_fermi_velocity_1e5_m_per_s": 5.47, "resistivity_times_mean_free_path_1e-16_ohm_m2": 14.8, "lowest_plasma_frequency_eV": 2.23, "highest_plasma_frequency_eV": 5.08, "resistivity_times_mean_free_path_along_best_axis_1e-16_ohm_m2": 10.8, "resistivity_times_mean_free_path_along_worst_axis_1e-16_ohm_m2": 56.7}, "structure": {"cell": {"a": 4.444, "c": 10.56}, "sites": [["La", "2g", 0, 0.5, 0.2373], ["Pt", "1a", 0, 0, 0], ["Pt", "1b", 0.5, 0.5, 0], ["Pt", "2g", 0, 0.5, 0.6509], ["Ga", "1c", 0.5, 0.5, 0.5], ["Ga", "2g", 0, 0.5, 0.8838], ["Bi", "1d", 0, 0, 0.5]], "relaxed_in": "r²SCAN", "starting_structure": "a calculated one from the Alexandria database"}, "ground_state": {"method": "r²SCAN", "program": "dft", "energy_above_hull_meV_per_atom": 69, "magnetic_order": "none"}, "notes_on_the_results": {"notes": ["The plasma frequency is 5.08 eV in the ab plane and 2.23 along c, with a root mean square of 4.35. On their own k-mesh, these sums have 0.50 states per eV and atom at the Fermi level.", "The resistivity times λ is 10.8 × 10⁻¹⁶ Ω m² in the ab plane and 56.7 along c, with a harmonic mean of 14.8."]}, "run_times": {"this_property": ["r²SCAN single point with band energies (10 atoms, 256 k-points, bands at 50 k-points): 27 s on 4 vCPUs (AMD EPYC).", "r²SCAN single point with band energies, 9 runs (10 atoms, 256 k-points): from 15 s (bands at 105 k-points) to 40 s (bands at 780 k-points) on 16 vCPUs (AMD EPYC), summing to 4.3 min.", "BoltzTraP2, band interpolation and Boltzmann transport, 5 runs (10 atoms, 7 bands): from 5 s (50 irreducible k-points) to 17 s (1,560 irreducible k-points) on 4 vCPUs (Intel Xeon), summing to 38 s.", "Together these used 74 vCPU-minutes."]}}